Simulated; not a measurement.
{"material": "I4/mmm MoSi₂(001) on P4₂/mnm MoO₂(001)", "family": "joints between two conductors", "design": {"substrate": "MoO2 P4_2/mnm", "film": "MoSi2", "fit": 1}, "method": "One abrupt interface between two stoichiometric slabs in vacuum, at 0 K, with the film strained to the substrate. Indices are on the axes of each space group's standard setting. Each crystal was relaxed beforehand in r²SCAN+rVV10 in VASP. The learned potential PET-MAD ranked its faces and endings, and with D3 chose the arrangement, and but for magnetic metals and some other magnets set the film's thinning and inner displacements and each slab's far face, which DFT holds as they are. r²SCAN+rVV10 in our DFT code (PAW, 480 eV, dipole correction) relaxed up to 6 Å on each side of the interface, and the same atoms of each slab alone, for up to three pairs of endings. The values are those of the pair with the highest work of separation less the cost of its two cuts, which is the potential's less what the bare slabs gain in DFT.", "check_against_measurements": {"summary": "The works were compared with published values for 30 pairs. The 6 pairs of solid elements, whose values rest on estimated surface energies, were 0.27 J/m² off (root mean square), but the 24 of a metal on a carbide, nitride or boride, mostly measured as liquid drops and then raised by 28% (the median by which the solid metals' calculated surface energies exceed their liquids' measured surface tensions), were 1.3 J/m² too high on average, and their differences hardly beat predicting none (1.15 against 1.26 J/m²). The work functions of 41 faces, nearly all of elements, were 0.31 eV off, and 0.11 eV too low on average. Works between other compounds, and the distance, are unchecked. About a fifth of the library was added after this comparison: most of its magnets, ordered alloys and semimetals, every crystal of over 24 atoms, and those with Pr, Nd or a noble gas.", "properties": {"work of separation": {"bar": "missed, with an error in a change of 1.18 J/m², against a bar of 0.45 and 1.44 for predicting no change", "least_change_taken_as_resolved": "1.45 J/m²"}, "contact potential": {"bar": "missed, with an error in a change of 0.41 eV, against a bar of 0.30 and 0.82 for predicting no change", "least_change_taken_as_resolved": "0.45 eV"}}}, "warnings": ["MoO₂ is taken to have no magnetic order, and so has no spin here, whether or not r²SCAN would give it a moment.", "Nothing tests how far the two crystals would react in time, or whether this interface could be grown. Other faces, endings or oxygen contents can give very different values."], "substrate": {"formula": "MoO2", "space_group": "P4_2/mnm", "lattice_lengths_A": [4.912, 4.912, 2.706], "face": "(001)", "cells_in_the_ending": 1, "outer_planes_before_relaxing": "MoO₂, MoO₂ at 1.4 Å, MoO₂ at 2.7 Å", "on_the_relaxed_bare_face": "each element's outermost atom lies at a depth of 0.0 Å for O and 0.2 Å for Mo", "bare_work_function_eV": 4.42}, "film": {"formula": "MoSi2", "space_group": "I4/mmm", "lattice_lengths_A": [3.198, 3.198, 7.817], "face": "(001)", "cells_in_the_ending": 1, "outer_planes_before_relaxing": "Si, Mo at 1.3 Å, Si at 2.6 Å", "on_the_relaxed_bare_face": "each element's outermost atom lies at a depth of 0.0 Å for Si and 1.2 Å for Mo", "note": "The lattice lengths are the unstrained crystal's, and the bare levels the strained film's.", "bare_work_function_eV": 4.61}, "fit": "5 cells of MoSi₂(001) on 2 of MoO₂(001), with [2-10] along [110], in 48.3 Å² and 99 atoms; the film is strained by −2.9% and −2.9% in the plane and +1.6% along its normal", "values": {"work_of_separation_J_per_m2": 2.74, "shortest_distance_across_A": 1.68, "contact_potential_eV": 0.19}, "standard_errors": {}, "definitions": {"work_of_separation_J_per_m2": "The energy to part the interface into two relaxed slabs, with the film still strained.", "shortest_distance_across_A": "The shortest distance between an atom of the substrate and one of the film.", "contact_potential_eV": "The film's work function less the substrate's, on the bare faces that join."}, "search": ["the learned potential PET-MAD, with D3's dispersion, relaxed 32 placings, and has a work of separation of 2.38 J/m² for this one", "MoO₂ ends, before relaxing and in one cell of its face, in MoO₂, MoO₂ at 1.4 Å, MoO₂ at 2.7 Å", "MoSi₂ ends, before relaxing and in one cell of its face, in Si, Mo at 1.3 Å, Si at 2.6 Å"], "other_endings": [], "bonding": "shortest distance across 1.68 Å (Si–O, the film's atom first); contacts within 1.17 times their covalent radii and 0.7 Å of both atoms' shortest: Si–O 6.2 per nm² at 1.68–1.74 Å, Si–Mo 6.2 per nm² at 2.37–2.40 Å, Mo–Mo 2.1 per nm² at 2.66 Å", "structure": {"cell_A": [[4.912, 4.912, 0.0], [-4.912, 4.912, 0.0], [0.0, 0.0, 38.4]], "symbols": "Mo O O Mo O O Mo O O Mo O O Mo O O Mo O O Mo O O Mo O O Mo O O Mo O O Mo O O Mo O O Mo O O Mo O O Mo O O Mo O O Mo O O Mo O O Si Mo Si Si Mo Si Si Mo Si Si Mo Si Si Mo Si Si Mo Si Si Mo Si Si Mo Si Si Mo Si Si Mo Si Si Mo Si Si Mo Si Si Mo Si Si Mo Si Si Mo Si", "substrate_atoms": 54, "positions_from_the_learned_potential_A": [[-0.0, 9.82, 7.91], [-1.3, 8.52, 7.66], [-3.61, 6.22, 7.67], [-2.46, 7.36, 9.02], [-1.09, 6.0, 9.07], [1.09, 3.82, 9.06], [0.0, 9.82, 10.36], [-1.38, 8.45, 10.35], [-3.53, 6.29, 10.35], [-2.46, 7.37, 11.59], [-1.06, 5.97, 11.76], [1.06, 3.85, 11.76], [0.0, 0.0, 13.17], [3.53, 3.53, 13.17], [1.38, 1.38, 13.17], [2.44, 2.45, 14.57], [-1.09, 5.97, 14.53], [1.09, 3.87, 14.54], [-0.02, 9.79, 15.71], [-1.33, 8.39, 15.85], [1.31, 1.38, 15.79], [2.39, 2.42, 17.1], [-1.16, 5.91, 17.31], [1.22, 3.99, 17.3], [-4.69, 4.95, 18.73], [-1.53, 8.15, 18.7], [1.25, 1.48, 18.32], [-0.0, 4.91, 7.91], [-1.3, 3.61, 7.66], [1.31, 6.22, 7.67], [2.45, 7.36, 9.02], [3.82, 6.0, 9.07], [1.09, 8.73, 9.06], [0.0, 4.91, 10.36], [-1.38, 3.53, 10.35], [1.38, 6.29, 10.35], [2.46, 7.37, 11.59], [3.85, 5.97, 11.76], [1.06, 8.76, 11.76], [0.0, 4.91, 13.17], [-1.38, 3.53, 13.17], [1.38, 6.29, 13.17], [-2.44, 2.46, 14.6], [3.79, 5.98, 14.47], [-3.8, 3.83, 14.47], [0.01, 4.95, 15.87], [-1.3, 3.52, 15.87], [1.33, 6.36, 15.89], [-2.36, 2.44, 17.1], [3.79, 5.87, 17.12], [-3.89, 3.89, 17.17], [0.11, 5.02, 18.51], [-1.18, 3.34, 18.51], [1.35, 6.62, 18.63], [-0.14, 3.65, 30.74], [-1.13, 5.62, 29.43], [-0.14, 3.65, 28.18], [0.84, 1.69, 26.86], [-0.14, 3.65, 25.56], [-1.12, 5.62, 24.26], [-0.14, 3.66, 22.9], [-1.08, 5.64, 21.54], [-0.52, 3.35, 20.1], [-2.11, 7.58, 30.74], [1.82, 4.64, 29.43], [-2.11, 7.58, 28.18], [-1.13, 5.62, 26.86], [-2.11, 7.58, 25.56], [1.82, 4.62, 24.25], [-2.1, 7.56, 22.89], [1.79, 4.62, 21.66], [-1.97, 7.71, 20.25], [3.79, 5.62, 30.74], [-2.11, 2.67, 29.43], [3.79, 5.62, 28.18], [-0.14, 8.57, 26.86], [3.78, 5.62, 25.56], [-2.11, 2.67, 24.28], [3.78, 5.6, 22.95], [-2.14, 2.66, 21.79], [3.61, 5.66, 20.41], [-3.09, 4.64, 30.74], [0.84, 1.69, 29.43], [-3.09, 4.64, 28.18], [-2.11, 2.67, 26.86], [-3.09, 4.64, 25.56], [0.83, 1.7, 24.24], [-3.06, 4.69, 22.94], [0.83, 1.69, 21.6], [-2.98, 4.54, 20.35], [0.84, 6.6, 30.74], [-0.14, 8.57, 29.43], [0.84, 6.6, 28.18], [1.82, 4.64, 26.86], [0.84, 6.6, 25.56], [-0.14, 8.57, 24.26], [0.81, 6.59, 22.96], [-0.1, 8.59, 21.68], [0.98, 6.71, 20.29]], "relaxed_positions_A": [[-0.0, 9.82, 7.91], [-1.3, 8.52, 7.66], [-3.61, 6.22, 7.67], [-2.46, 7.36, 9.02], [-1.09, 6.0, 9.07], [1.09, 3.82, 9.06], [0.0, 9.82, 10.36], [-1.38, 8.45, 10.35], [-3.53, 6.29, 10.35], [-2.46, 7.37, 11.59], [-1.06, 5.97, 11.76], [1.06, 3.85, 11.76], [0.0, 0.0, 13.17], [3.53, 3.53, 13.17], [1.38, 1.38, 13.17], [2.44, 2.46, 14.58], [-1.11, 5.99, 14.47], [1.11, 3.86, 14.47], [-0.01, 9.79, 15.7], [-1.36, 8.43, 15.85], [1.31, 1.41, 15.82], [2.36, 2.5, 17.07], [-1.14, 5.88, 17.17], [1.09, 4.0, 17.22], [-4.56, 4.86, 18.74], [-1.41, 8.22, 18.59], [1.32, 1.5, 18.47], [-0.0, 4.91, 7.91], [-1.3, 3.61, 7.66], [1.31, 6.22, 7.67], [2.45, 7.36, 9.02], [3.82, 6.0, 9.07], [1.09, 8.73, 9.06], [0.0, 4.91, 10.36], [-1.38, 3.53, 10.35], [1.38, 6.29, 10.35], [2.46, 7.37, 11.59], [3.85, 5.97, 11.76], [1.06, 8.76, 11.76], [0.0, 4.91, 13.17], [-1.38, 3.53, 13.17], [1.38, 6.29, 13.17], [-2.44, 2.45, 14.58], [3.81, 5.98, 14.45], [-3.8, 3.83, 14.46], [-0.0, 4.93, 15.7], [-1.29, 3.49, 15.83], [1.36, 6.32, 15.86], [-2.33, 2.4, 17.07], [3.84, 5.89, 17.1], [-3.84, 3.89, 17.13], [-0.09, 5.14, 18.7], [-1.18, 3.34, 18.53], [1.38, 6.53, 18.59], [0.03, 3.55, 30.73], [-0.95, 5.51, 29.42], [0.03, 3.55, 28.17], [1.01, 1.58, 26.85], [0.03, 3.55, 25.55], [-0.95, 5.52, 24.28], [0.04, 3.55, 22.89], [-0.87, 5.53, 21.22], [-0.31, 3.16, 20.03], [-1.93, 7.48, 30.73], [2.0, 4.53, 29.42], [-1.93, 7.48, 28.17], [-0.95, 5.51, 26.85], [-1.93, 7.48, 25.55], [2.0, 4.52, 24.24], [-1.92, 7.46, 22.85], [1.94, 4.5, 21.64], [-1.74, 7.63, 20.13], [3.96, 5.51, 30.73], [-1.93, 2.56, 29.42], [3.96, 5.51, 28.17], [0.03, 8.46, 26.85], [3.96, 5.51, 25.55], [-1.94, 2.56, 24.28], [3.94, 5.49, 22.92], [-1.93, 2.59, 21.77], [3.74, 5.57, 20.42], [-2.91, 4.53, 30.73], [1.02, 1.58, 29.42], [-2.91, 4.53, 28.17], [-1.93, 2.56, 26.85], [-2.92, 4.53, 25.55], [1.01, 1.59, 24.23], [-2.9, 4.57, 22.89], [1.05, 1.57, 21.52], [-2.8, 4.37, 20.26], [1.02, 6.49, 30.73], [0.03, 8.46, 29.42], [1.02, 6.49, 28.17], [2.0, 4.53, 26.85], [1.01, 6.49, 25.55], [0.04, 8.46, 24.24], [0.97, 6.49, 22.92], [0.05, 8.47, 21.65], [1.25, 6.67, 20.27]], "largest_force_eV_per_A": 0.079}, "run_times": ["structure search with the learned potential PET-MAD and D3 (99 atoms): 184 s on 16 vCPUs (AMD EPYC).", "r²SCAN+rVV10 relaxation of a slab in our DFT code, 3 runs (45 to 99 atoms): 38 to 250 s each on 16 vCPUs (AMD EPYC).", "r²SCAN+rVV10 single point of a slab in our DFT code, 3 runs (45 to 99 atoms): 30 to 160 s each on 16 vCPUs (AMD EPYC)."]}